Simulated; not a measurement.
{"material": "amorphous Al₅₀Y₅₀ oxynitride with 29% N", "nominal_atomic_percent": {"Al": 21.64, "N": 16.45, "O": 40.26, "Y": 21.64}, "how_its_cells_were_made": "The learned potential PET-MAD-S 1.6 cooled 6 melts of about 97 atoms (starting temperature 3600 to 4100 K) at 79 to 91 K/ps, with its pressure corrected to DFT's, to 45% of their starting temperature, and then to 300 K in a few ps. VASP, in r²SCAN+rVV10 without spin, then relaxed each glass's atoms and volume at 0 K. Springs kept the hot anions from pairing. So fast a quench leaves more disorder than a real glass has, and the composition may really crystallise or unmix.", "cell": "Number 5 of 6. One cell's values scatter about the glass's.", "atoms_in_the_cell": {"Al": 21, "N": 16, "O": 39, "Y": 21}, "structure": {"method": "A learned potential's quench, last relaxed in r²SCAN+rVV10 by our DFT code.", "cubic_cell_side_angstrom": 10.874, "positions_angstrom": {"Al": [[2.73, 4.97, 5.01], [4.57, 7.92, 1.13], [9.11, 5.68, 0.21], [2.43, 7.83, 3.17], [5.09, 3.7, 3.47], [1.88, 1.44, 7.22], [4.17, 1.97, 5.24], [9.64, 0.02, 6.85], [3.13, 6.57, 8.58], [3.16, 5.33, 2.0], [10.54, 1.42, 2.82], [10.14, 2.55, 7.76], [8.3, 8.33, 8.53], [10.24, 8.12, 10.46], [5.48, 7.6, 9.21], [5.86, 10.36, 10.04], [1.65, 6.49, 0.19], [0.38, 2.66, 4.93], [6.45, 7.0, 6.55], [3.93, 1.93, 9.3], [3.52, 7.48, 5.89]], "N": [[4.79, 0.35, 8.9], [9.65, 2.78, 3.8], [9.17, 9.26, 0.51], [0.14, 1.52, 6.48], [4.22, 3.84, 5.15], [6.12, 6.22, 8.13], [6.55, 10.75, 3.13], [7.79, 4.37, 10.54], [9.1, 6.92, 9.57], [8.27, 8.28, 3.51], [2.88, 7.2, 1.45], [4.9, 4.82, 2.06], [3.78, 8.28, 8.78], [4.81, 9.72, 0.58], [2.97, 5.96, 6.81], [5.53, 0.94, 6.01]], "O": [[0.84, 9.06, 10.06], [7.93, 8.02, 6.77], [9.7, 5.66, 4.57], [10.21, 1.64, 1.06], [9.61, 4.11, 7.15], [10.49, 10.62, 3.26], [6.7, 8.96, 9.16], [10.84, 6.96, 7.02], [1.5, 6.51, 9.3], [6.92, 3.6, 3.49], [10.3, 4.35, 0.84], [2.79, 9.57, 3.23], [9.49, 9.68, 8.37], [5.61, 7.02, 0.02], [3.87, 5.22, 9.37], [1.25, 4.04, 5.62], [5.21, 8.21, 6.01], [8.96, 1.34, 8.23], [0.7, 7.61, 3.62], [5.35, 2.99, 9.23], [4.68, 1.94, 3.46], [7.24, 0.39, 10.64], [2.05, 4.87, 3.3], [3.03, 2.6, 7.9], [5.57, 8.01, 2.59], [8.19, 0.13, 5.85], [2.5, 8.9, 6.06], [0.0, 6.93, 0.84], [2.07, 4.82, 0.67], [3.33, 6.78, 4.3], [6.96, 3.52, 6.98], [8.54, 5.71, 1.92], [2.03, 10.79, 8.12], [2.81, 1.53, 10.65], [10.68, 9.63, 6.07], [2.82, 0.94, 5.75], [1.23, 1.72, 3.64], [0.39, 3.12, 8.97], [6.88, 5.97, 5.23]], "Y": [[1.06, 2.98, 0.1], [2.87, 10.06, 10.1], [4.13, 10.2, 7.03], [7.07, 1.49, 4.41], [0.97, 8.71, 7.79], [9.33, 0.23, 10.28], [4.41, 0.01, 2.51], [4.72, 4.33, 7.41], [10.84, 5.42, 2.82], [10.12, 8.75, 2.4], [9.75, 7.64, 5.35], [0.8, 5.1, 7.54], [8.01, 5.04, 8.49], [6.82, 6.32, 3.08], [6.93, 9.39, 4.86], [5.5, 4.76, 10.71], [8.47, 3.34, 1.58], [7.15, 9.36, 1.55], [6.67, 1.57, 7.9], [8.34, 4.22, 5.24], [1.33, 10.48, 4.69]]}}, "density": {"method": "The volume that VASP's r²SCAN+rVV10 gave after the learned potential's quench.", "known_error": "It was 4% from the measured density (root mean square) in 45 oxide glasses and dense films.", "g_per_cm3": 4.24}, "thermal_conductivity": {"method": "Calculated by the harmonic theory of Allen and Feldman, in r²SCAN+rVV10 without spin, by our plane-wave PAW DFT code. That relaxed the cell's atoms again at its volume, to 0.003 eV/Å, and found its force constants by perturbation theory, at 500 eV and Γ. They were interpolated to 4×4×4 wavevectors, with the long-ranged forces of the Born charges. A mode's diffusivity sums its couplings to the others by the heat flux, and we gave that sum's delta function a Gaussian's standard deviation of 1.2 meV, which is four spacings of the lower half of the modes. The modes have Bose–Einstein statistics, and the structure is frozen at every temperature. Anharmonicity, the long free paths of sound waves, any electrons' heat and a film's interfaces are left out.", "known_error": "It usually reads low, and it failed its check on films. For about 55 bulk oxide glasses at room temperature, it gave a median 0.8 of the measured value, and 0.65 to 1.1 for eight in ten. About a quarter of those were measured as diffusivities, which we multiplied by our own heat capacities. For 19 oxide and nitride films the median was 0.8 too, but that range was 0.5 to 1.6, and it predicted the changes between one laboratory's films no better than assuming none. In–Zn and In–Ga–Zn oxides read 0.45 to 0.75, and no oxide of Hf or Zr could be checked. Other temperatures are nearly unchecked, and the cold values can be much lower still, as Si₃N₄'s was at 100 K.", "at_300_k_w_per_m_k": 0.911, "along_x_y_and_z_at_300_k_w_per_m_k": [0.894, 0.883, 0.955], "by_temperature_w_per_m_k": {"100 K": 0.448, "150 K": 0.628, "200 K": 0.755, "250 K": 0.846, "300 K": 0.911, "400 K": 0.993, "500 K": 1.04, "600 K": 1.07}}, "dielectric_response": {"method": "Perturbation theory in r²SCAN+rVV10 by our DFT code, on a shifted 2×2×2 mesh, with the ions' part from the harmonic modes at Γ. One soft mode can dominate that part in a cell.", "known_error": "These weren't themselves checked against measurements. In 356 oxide cells both constants were a median 2% above those of a method in VASP, whose static constant erred by about 25% against measured oxides. That one was 1.6 to 1.8 times too high for five of nine films with much La or Zr, and only 0.4 to 0.6 of the four highest measured constants, those of Nb₂O₅, SrTa₂O₆, LaLuO₃ and a bismuth borate.", "electronic_dielectric_constant": 4.0, "static_dielectric_constant": 14.1, "mean_born_charges_e": {"Al": 2.63, "N": -2.64, "O": -2.25, "Y": 3.56}}, "run_times": ["r²SCAN+rVV10 relaxation, perturbation theory with a field and Allen–Feldman sums in our DFT code (97 atoms): 410 s on 16 vCPUs (AMD EPYC)."]}